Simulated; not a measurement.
{"material": "amorphous Sb₃₀Ge₂₆Se₄₄", "nominal_atomic_percent": {"Ge": 26.0, "Sb": 30.0, "Se": 44.0}, "how_its_cells_were_made": "A learned potential (a NEP) cooled 6 melts of about 100 atoms (starting temperature 1200 K) at 0.7 K/ps, under 0.3 GPa, and another, PET-MAD, annealed them. VASP, in r²SCAN+rVV10 without spin, then relaxed each glass's atoms and volume at 0 K. The melts were cooled under a load, which was chosen to bring six trial glasses near their measured densities. So fast a quench leaves more disorder than a real glass has, and the composition may really crystallise or unmix.", "cells": 6, "density": {"method": "The volume that VASP's r²SCAN+rVV10 gave after the learned potential's quench.", "known_error": "It was about 4% under the measured density in 32 chalcogenide glasses and films.", "g_per_cm3": 5.17}, "thermal_conductivity": {"method": "Calculated by the harmonic theory of Allen and Feldman, in r²SCAN+rVV10 without spin, by our plane-wave PAW DFT code. That relaxed each cell's atoms again at its volume, to 0.003 eV/Å, and found its force constants by perturbation theory, at 300 eV and Γ. They were interpolated to 4×4×4 wavevectors, with the long-ranged forces of the Born charges. Those forces are left out in cells 1, 2, 4, 5 and 6, and the levels there are smeared by 0.05 eV. A mode's diffusivity sums its couplings to the others by the heat flux, and we gave that sum's delta function a Gaussian's standard deviation of 0.36 to 0.38 meV, which is four spacings of the lower half of the modes. The modes have Bose–Einstein statistics, and the structure is frozen at every temperature. Anharmonicity, the long free paths of sound waves, any electrons' heat and a film's interfaces are left out.", "known_error": "It usually reads low, and it failed its check on changes. For about 35 chalcogenide glasses and films at room temperature, it gave a median of about 0.75 of the measured value, and 0.6 to 1.15 for eight in ten. Most bulk selenides read about 0.7, as did Ge₂Sb₂Te₅, the best-measured film, while one laboratory's films and two Te-rich glasses mostly read high. It followed the changes among bulk Ge–Ga–Se glasses, but among like tellurides it did worse than assuming none. Other temperatures are unchecked, and many such glasses soften or crystallise below 600 K.", "numerical_tests": "In tests on about ten chalcogenide cells, another k-point moved the value at 300 K by up to 4%, and the recommended 500 eV by about 1% at most. Leaving out the Born charges' forces lowered it by 2 to 6%. VASP's force constants, with our own sum, gave 7% more in one cell. Twice the atoms moved GeSe₂'s by −1 ± 3%.", "at_300_k_w_per_m_k": 0.165, "its_standard_error_over_the_cells": 0.005, "by_cell_at_300_k_w_per_m_k": {"1": 0.151, "2": 0.178, "3": 0.175, "4": 0.157, "5": 0.152, "6": 0.176}, "thermal_diffusivity_at_300_k_mm2_per_s": 0.12, "by_temperature_w_per_m_k": {"100 K": 0.151, "150 K": 0.159, "200 K": 0.162, "250 K": 0.164, "300 K": 0.165, "400 K": 0.166, "500 K": 0.166, "600 K": 0.166}, "notes_on_the_results": {"cautions": ["Cell 1: Its response to a field was very uneven, or off by over 10% by the program's estimate, so it was run again without the field."]}}, "minimum_thermal_conductivity": {"method": "Cahill and Pohl's formula, for comparison, with the speeds of sound from Voigt's averages of VASP's r²SCAN+rVV10 elastic constants. For those a learned potential proposed how the ions follow a strain.", "known_error": "It reads high. For about 35 chalcogenides, the value at 300 K was a median 1.3 times the measured one, and 1.1 to 2.1 for eight in ten. Such cells' Young's moduli average about 14% under the measured ones, so the speeds are probably a little low.", "longitudinal_and_transverse_speeds_km_per_s": [2.6, 1.43], "at_300_k_w_per_m_k": 0.32, "at_high_temperature_w_per_m_k": 0.32}, "thermodynamics": {"method": "Our harmonic sums over the same r²SCAN+rVV10 modes of our DFT code, at constant volume.", "known_error": "They weren't checked against measurements. They leave out anharmonicity, expansion, the glass transition and the configurational entropy.", "heat_capacity_j_per_g_k": {"100 K": 0.204, "150 K": 0.237, "200 K": 0.253, "250 K": 0.261, "300 K": 0.265, "400 K": 0.27, "500 K": 0.272, "600 K": 0.274}, "vibrational_entropy_at_300_k_j_per_k_and_mole_of_atoms": 42.6, "zero_point_energy_mev_per_atom": 24.1}, "vibrations": {"method": "Our sums over the same harmonic r²SCAN+rVV10 modes and Allen–Feldman diffusivities of our DFT code, with the cells pooled. A participation ratio is 1 where all atoms share a mode's energy equally.", "known_error": "They weren't checked against measurements. In four cells of various glasses, VASP's wavenumbers agreed within about 5 cm⁻¹ (root mean square). So small a cell describes the lowest band poorly, and overstates a localised mode's participation ratio.", "columns": ["per cent of the modes", "their mean diffusivity in mm²/s", "per cent of the conductivity at 300 K", "their mean participation ratio at Γ", "per cent of the infrared intensity at Γ, by the Born charges of cell 3"], "by_wavenumber_per_cm": {"0 to 20": [1.8, 0.582, 9.0, 0.38, 0.7], "20 to 40": [8.0, 0.322, 22.4, 0.48, 3.6], "40 to 60": [11.6, 0.221, 22.2, 0.47, 3.8], "60 to 80": [12.9, 0.167, 18.5, 0.47, 6.3], "80 to 100": [10.8, 0.127, 11.7, 0.43, 7.5], "100 to 120": [7.6, 0.086, 5.6, 0.34, 6.9], "120 to 140": [5.1, 0.046, 2.0, 0.19, 6.6], "140 to 160": [6.8, 0.04, 2.2, 0.18, 13.8], "160 to 180": [6.6, 0.038, 2.1, 0.16, 8.4], "180 to 200": [6.7, 0.03, 1.7, 0.15, 12.5], "200 to 220": [7.0, 0.023, 1.3, 0.14, 6.8], "220 to 240": [4.6, 0.014, 0.5, 0.09, 4.8], "240 to 260": [4.7, 0.013, 0.5, 0.09, 8.7], "260 to 280": [4.0, 0.012, 0.4, 0.08, 7.3], "280 to 300": [1.6, 0.004, 0.0, 0.04, 2.4], "300 to 320": [0.2, 0.002, 0.0, 0.03, 0.0]}}, "run_times": ["r²SCAN+rVV10 relaxation, perturbation theory with a field and Allen–Feldman sums in our DFT code, 2 runs (100 atoms): 1,089 to 1,129 s each on 16 vCPUs (AMD EPYC).", "r²SCAN+rVV10 relaxation, perturbation theory and Allen–Feldman sums in our DFT code, 5 runs (100 atoms): 966 to 1,210 s each on 16 vCPUs (AMD EPYC)."]}